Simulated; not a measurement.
{"formula": "ScZrRuCu", "space_group": "P4mm", "property": "Mössbauer parameters", "of": {"nucleus": "99Ru"}, "method": {"name": "r²SCAN", "program": "dft", "known_error": "In our tests its isomer shifts missed 11 measured ones by 0.06 mm/s on average, of a range of 1.9."}, "notes": ["The parameters are for atoms at rest. Velocities are for the γ ray of 89.4 keV. The coupling is eQVzz, for the excited level's tabulated quadrupole moment Q of +231 mb (Stone, IAEA, INDC(NDS)-0833, 2021).", "The isomer shift is against Ru metal, from the density at the nucleus by a straight line that is fitted to the measured shifts of 11 sites. Four of those are complex ions, which we calculated in salts of our own choice. We haven't compared this nucleus's calculated couplings with measured ones."], "structure": {"cell": {"a": 3.249, "c": 6.48}, "sites": [["Sc", "1a", 0, 0, 0], ["Zr", "1a", 0, 0, 0.4913], ["Ru", "1b", 0.5, 0.5, 0.2551], ["Cu", "1b", 0.5, 0.5, 0.7489]], "relaxed_in": "r²SCAN", "starting_structure": "a calculated one from the Alexandria database"}, "values": {"sites": {"Ru": {"isomer_shift_mm_per_s": 0.0, "quadrupole_coupling_mm_per_s": 0.25, "Vzz_1e21_V_per_m2": 3.23, "asymmetry": 0, "Vzz_axis": "along c"}}}, "ground_state": {"method": "r²SCAN", "program": "dft", "energy_above_hull_meV_per_atom": 48, "magnetic_order": "none"}, "notes_on_the_results": {"notes": ["By Löwdin's projections, Ru's d orbitals hold 7.51 electrons, and dxy + dx²−y² − (dxz + dyz)/2 − dz² is −0.06, with z along the axis of Vzz. These counts move charge from anions to cations, so they compare only between sites with like neighbours, and to about 0.03 electron. A positive imbalance makes Vzz more positive, but uneven p orbitals, which aren't counted, often outweigh it."]}, "run_times": {"this_property": ["r²SCAN single point with electric field gradients (4 atoms, 13,824 k-points): 20 s on 16 vCPUs (AMD EPYC).", "r²SCAN single point with electric field gradients (4 atoms, 5,776 k-points): 44 s on 4 vCPUs (AMD EPYC).", "r²SCAN single point (4 atoms, 3,072 k-points): 34 s on 4 vCPUs (AMD EPYC).", "Together these used 11 vCPU-minutes."]}}